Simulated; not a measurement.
{"film": "amorphous La₂Si₂O₇", "guest": "Al", "method": "Plane-wave PAW DFT in our DFT code, at Γ, in fixed periodic cells with one added atom of the guest. Many starts were proposed by a learned potential, and r²SCAN found every structure here, with a cutoff of 330 eV, coarse grids and a held total spin. Energies are single points at those structures, with a free spin and the program's search for lower electronic states, in r²SCAN, r²SCAN+rVV10 and PBEsol at 570 eV, and in HSE06 and DD-PBE0 at 510 eV. (The cutoffs are smooth, and the program's warnings quote their upper ends, 10% higher.) Another method may prefer another site, spin or path than r²SCAN's. DD-PBE0 is PBE0 with 1/ε∞ of exact exchange, here 0.31. A full shell with a wide gap was tested for a magnetic state only in r²SCAN. There is no spin–orbit coupling, and no thermal or zero-point term. A cell's highest filled and lowest empty Kohn–Sham levels are given where they lie at the guest, shifted for its images, which can put them outside the gap.", "cells": "The film is modelled by 6 periodic cells, with no surface, which were chosen from 8 for a low energy, a wide gap and few dangling bonds. First the learned potential PET-MAD-S 1.6 quenched them from the melt at a median rate of about 70 K/ps, with springs to keep hot anions from pairing. r²SCAN, in an earlier build of our DFT code, then aged each by keeping whichever of over 100 local disturbances lowered it, and r²SCAN+rVV10 relaxed it to zero stress. This record uses 2 of them.", "check_against_measurements": "We found no measured energy of solution or charge level to check these against. Ten ions' bonds in silica, two silicate glasses and As₂Se₃ were a mean of 3.7% from those in X-ray absorption, and mostly too long, which missed our mark of 3%. The measured ions have compensating charges nearby, which these lack, and six are in a glass of another composition.", "known_errors": "Cells scatter by a median 0.14 eV, and in 10 trials another seed's first search moved the stablest energy by a mean of 0.15 eV (each about 6% of a typical one), and at worst by 0.65 eV. In cells four times as large, 9 energies at charge +1 moved by a mean of 0.02 eV (about 1%), 16 at +2 by 0.10 eV (2%), and 10 at higher charges by 0.25 eV (5%), and at worst by 0.53 eV. About a tenth of charged sites have a potential that is centred away from the guest, and can be further off. VASP's r²SCAN, at the same structures, differed from 21 energies of solution by a mean of 0.04 eV (1.5%). A search twice as hard found a site over 0.1 eV lower for 16 of 81 charges, and ended that much higher for 3. Real films have rarer and deeper sites, and other defects, than a few small cells do, and their density may differ.", "film_alone": {"atoms_in_a_cell": {"La": 20, "O": 70, "Si": 20}, "density_g_per_cm3": 4.71, "r²SCAN_permittivity_at_Γ_as_a_median_of_three_cells": {"static": 13.55, "optical": 3.24}, "gap_at_Γ_eV": {"r²SCAN": 4.78, "r²SCAN+rVV10": 4.72, "PBEsol": 4.19, "HSE06": 6.01, "DD-PBE0": 7.32}}, "definitions": "An energy of solution is that of moving one atom from its own crystal (fcc Al, relaxed in each semilocal method on a dense mesh), or from the vacuum, to the lowest site found in a cell. Any electrons go to or from the middle of that method's gap. A real contact sets another Fermi level, and each eV higher adds the charge × 1 eV, so a negative energy needn't mean that the metal dissolves. A charge is the whole cell's, and needn't be the guest's oxidation state. Its images are corrected by Kumagai and Oba's scheme. Charges from 0 to +3 were tried. A learned potential relaxed over 100 starts in a cell, in its voids and its bonds, and at each charge r²SCAN relaxed the lowest few and some others. In cell 1 r²SCAN also started from low sites found there for Ga, Ni and Ru. In cell 2 r²SCAN also started from low sites found there for Fe and Cu. The guest replaces no atom, so a slow reaction with the film could end lower. A charge has values only if r²SCAN leaves no loose electron, hole or spin in the film in at least half of the cells, though the film's own bonds may take up or give a pair of electrons. A level under 0 or over the gap lies in a band. Two of the film's atoms count as bonded up to 0.33 Å over their covalent radii's sum, unless both are Si, Ge, B or P and they share two or more N, O or C neighbours. A bond is listed as broken or made only if their distance also changes by over 0.5 Å, and a metal's contacts with metals, Si or Ge aren't listed.", "stablest_charge_at_mid-gap": {"r²SCAN": "+3", "r²SCAN+rVV10": "+3", "PBEsol": "+3", "HSE06": "+3", "DD-PBE0": "+3"}, "its_mean_energy_of_solution_eV": {"from_its_crystal": {"r²SCAN": -3.96, "r²SCAN+rVV10": -4.15, "PBEsol": -3.59}, "from_the_free_atom": {"r²SCAN": -7.55, "r²SCAN+rVV10": -7.89, "PBEsol": -7.4, "HSE06": -7.65, "DD-PBE0": -8.03}}, "references'_moments_μB": {"the_free_atom": 1.0}, "mean_charge_levels_over_the_valence_edge_eV": {"r²SCAN": {"+3/+1": 3.46}, "r²SCAN+rVV10": {"+3/+1": 3.45}, "PBEsol": {"+3/+1": 3.04}, "HSE06": {"+3/+1": 4.22}, "DD-PBE0": {"+3/+1": 4.99}}, "methods_agree_on": {"the_stablest_charge": true, "the_sign_from_its_crystal": true, "the_sign_from_the_free_atom": true}, "by_charge": {"+1": {"mean_from_its_crystal_eV": {"r²SCAN": -1.82, "r²SCAN+rVV10": -1.97, "PBEsol": -1.7}, "mean_from_the_free_atom_eV": {"r²SCAN": -5.4, "r²SCAN+rVV10": -5.71, "PBEsol": -5.51, "HSE06": -5.22, "DD-PBE0": -5.37}, "r²SCAN_lowest_sites": {"cell 1": {"from_its_crystal_eV": -2.67, "charge_correction_in_that_eV": 0.12, "film's_bonds_changed": {"broken": {"La–O": 40, "Si–O": 2}, "made": {"La–O": 42, "Si–Si": 1}}, "neighbours_Å": "O 1.72, O 1.74, O 1.80, O 1.83", "cell's_moment_μB": 0, "atoms_within_3.6_Å_of_the_guest_xyz": "O -0.03 -1.61 0.59; O -0.71 1.34 0.85; O -0.46 0.09 -1.74; O 1.72 0.63 0.14; Si 2.48 1.02 1.58; La 0.28 3.12 -0.43; Si -0.14 1.12 -2.97; Si -0.78 -3.01 0.90; O -3.39 -0.01 0.22; O 1.86 0.35 2.90; O 1.20 1.94 -2.70"}, "cell 2": {"from_its_crystal_eV": -0.96, "charge_correction_in_that_eV": 0.12, "film's_bonds_changed": {"broken": {"La–O": 4, "Si–O": 1}, "made": {"La–O": 4}}, "neighbours_Å": "O 1.78, O 1.78, O 1.80, Si 2.44", "guest's_Bader_charge_e": 2.42, "cell's_moment_μB": 0, "highest_filled_level": {"over_the_film's_valence_edge_eV": 0.25, "share_on_the_guest": 0.21}, "atoms_within_3.6_Å_of_the_guest_xyz": "O 0.20 1.76 -0.10; O 1.17 -0.70 1.15; O -1.41 0.12 1.11; Si 0.81 -0.42 -2.27; O -1.08 -2.38 0.76; Si -2.08 -1.34 1.50; Si 2.72 -0.11 1.28; Si -0.32 2.70 -1.34; O 1.98 0.67 -2.54; O 2.43 1.45 1.70; O 1.60 -1.88 -2.30; O -1.30 2.00 -2.42; La 0.15 0.01 3.44; La 1.08 -3.29 -0.26; La -1.92 2.58 1.38; O 3.53 -0.61 -0.03"}}}, "+3": {"mean_from_its_crystal_eV": {"r²SCAN": -3.96, "r²SCAN+rVV10": -4.15, "PBEsol": -3.59}, "mean_from_the_free_atom_eV": {"r²SCAN": -7.55, "r²SCAN+rVV10": -7.89, "PBEsol": -7.4, "HSE06": -7.65, "DD-PBE0": -8.03}, "r²SCAN_lowest_sites": {"cell 1": {"charge_correction_in_that_eV": 0.79, "film's_bonds_changed": {"broken": {"La–O": 40}, "made": {"La–O": 36}}, "neighbours_Å": "O 1.72, O 1.80, O 1.80, O 1.80", "guest's_Bader_charge_e": 2.58, "cell's_moment_μB": 0, "atoms_within_3.6_Å_of_the_guest_xyz": "O -0.56 -0.99 1.29; O 0.09 -1.10 -1.41; O 1.20 1.03 0.86; O -1.11 1.16 -0.80; Si -0.71 2.18 -2.02; Si 1.04 1.63 2.41; Si -1.44 -2.19 1.89; O 2.86 0.38 -1.82; O 0.66 2.93 -1.66; La -2.47 -0.65 -2.30; O -0.43 2.30 2.57; La 0.30 -3.44 -0.75"}, "cell 2": {"from_its_crystal_eV": -4.04, "charge_correction_in_that_eV": 0.84, "film's_bonds_changed": {"broken": {"La–O": 7, "Si–O": 1}, "made": {"La–O": 5, "Si–O": 1}}, "neighbours_Å": "O 1.73, O 1.74, O 1.78, O 1.81", "guest's_Bader_charge_e": 2.58, "cell's_moment_μB": 0, "atoms_within_3.6_Å_of_the_guest_xyz": "O 0.22 -1.65 0.46; O 0.10 0.33 -1.71; O 0.84 0.92 1.27; O -1.69 0.37 0.51; O -0.45 2.76 -0.75; Si 0.91 -2.39 1.77; Si -2.83 -0.71 1.15; Si 2.31 1.50 1.68; La -2.38 1.54 -1.59; La 1.85 2.22 -1.63; La -1.17 1.49 2.74; O -2.72 -2.10 0.32; O 3.14 1.48 0.31; O 0.43 -1.56 3.15; O 0.56 -2.85 -2.11"}}}}, "charges_with_no_value": {"0": "In r²SCAN an electron lies in the film, away from the guest, in most or all of the cells.", "+2": "In r²SCAN an electron lies in the film, away from the guest, in most or all of the cells."}, "run_times": ["the guest's starting places, by geometry alone, 2 runs: 8 s each on 4 vCPUs (AMD EPYC).", "relaxations with a learned potential, and not DFT, 16 runs (111 atoms): 8 to 36 s each on one shared H100.", "relaxations at each charge, in r²SCAN at the searches' cutoff, in our DFT code, 2 runs (111 atoms): 1,451 to 2,548 s each on 8 vCPUs (AMD EPYC).", "relaxations at each charge, in r²SCAN at the searches' cutoff, in our DFT code, 7 runs (111 atoms): 195 to 520 s each on 4 vCPUs (AMD EPYC, AMD EPYC 9755, Intel Xeon).", "relaxations of the film with the guest taken out, in r²SCAN at the searches' cutoff, in our DFT code, 7 runs (110 atoms): 314 to 796 s each on 4 vCPUs (AMD EPYC, AMD EPYC 9755, Intel Xeon).", "single points in r²SCAN, with the search for lower states, in our DFT code, 7 runs (110 atoms): 50 to 221 s each on 8 vCPUs (AMD EPYC, AMD EPYC 9755).", "single points in r²SCAN, then r²SCAN+rVV10, then PBEsol, with the search for lower states, in our DFT code, 8 runs (110 to 111 atoms): 72 to 426 s each on 8 vCPUs (AMD EPYC, AMD EPYC 9755, Intel Xeon).", "single points in HSE06, then DD-PBE0, with the search for lower states, in our DFT code, 2 runs (110 atoms): 14 to 22 s each on one H200.", "single points in HSE06, then DD-PBE0, with the search for lower states, in our DFT code, 6 runs (111 atoms): 15 to 65 s each on one H100.", "the free atom in r²SCAN, in our DFT code (1 atoms): 227 s on 8 vCPUs (AMD EPYC).", "the free atom in r²SCAN+rVV10, in our DFT code (1 atoms): 298 s on 8 vCPUs (AMD EPYC).", "the free atom in PBEsol, in our DFT code (1 atoms): 52 s on 8 vCPUs (AMD EPYC).", "the free atom in HSE06, in our DFT code (1 atoms): 107 s on 8 vCPUs (AMD EPYC).", "the free atom in DD-PBE0, in our DFT code (1 atoms): 121 s on 8 vCPUs (AMD EPYC).", "the guest's own crystal, relaxed in r²SCAN, in our DFT code (1 atoms): 9 s on 8 vCPUs (AMD EPYC).", "the guest's own crystal, relaxed in r²SCAN+rVV10, in our DFT code (1 atoms): 8 s on 8 vCPUs (AMD EPYC).", "the guest's own crystal, relaxed in PBEsol, in our DFT code (1 atoms): 6 s on 8 vCPUs (AMD EPYC)."]}